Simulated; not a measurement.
{"formula": "GePH", "space_group": "Cmc2_1", "property": "refractive index and optical absorption", "method": {"name": "r²SCAN+rVV10 by independent particles, moved to HSE06's gap, without excitons, local fields, phonons or spin–orbit coupling", "program": "dft", "known_error": "In our tests on 54 crystals with direct gaps over 1.2 eV, it missed the refractive index measured below the gap by 3% on average, while Abbe numbers were about a quarter too high, and absorption near the edge was often only half the measured."}, "notes": ["Local fields would lower the index and the absorption most for light polarised perpendicular to its layers. In our tests on four layered semiconductors, that index less the one within the layers was 0.2 to 0.6 too high, so a large birefringence may be half the real one, and a small one many times too small or of the wrong sign.", "The onsets share the error of HSE06's gap. In our tests on 150 semiconductors to which it gave 1 to 4 eV, HSE06 missed the measured gap by 0.3 eV on average, and was up to about 1 eV too narrow in ionic ones.", "The remaining notes are on the crystal's structure and ground state.", "The gap in r²SCAN+rVV10 is typically 20 to 30% too narrow, by our tests."], "caution": "Some of these results are doubtful; see the notes after them.", "values": {"refractive_index_at_long_wavelengths": 2.99, "electronic_permittivity": 8.92, "refractive_index_at_589_nm": 3.44, "refractive_index_at_589_nm_by_polarisation": {"along a": 3.49, "along b": 3.23, "along c": 3.61}, "birefringence_at_long_wavelengths": 0.211, "birefringence_at_589_nm": 0.378, "abbe_number": null, "onset_of_direct_absorption_at_1_per_μm_eV": 2.14, "onset_above_band_gap_eV": 0.2, "onset_of_direct_absorption_at_10_per_μm_eV": 2.95, "direct_absorption_at_589_nm_per_μm": 0.54, "efficiency_of_an_ideal_solar_cell_0.5_μm_thick_by_direct_absorption_percent": 17.1}, "structure": {"cell": {"a": 3.669, "b": 11.372, "c": 4.955}, "sites": [["Ge", "4a", 0, 0.1241, 0], ["P", "4a", 0, 0.3154, 0.2179], ["H", "4a", 0, 0.4046, 0.0173]], "relaxed_in": "r²SCAN+rVV10", "starting_structure": "a calculated one from the Alexandria database"}, "ground_state": {"method": "r²SCAN+rVV10", "program": "dft", "energy_above_hull_meV_per_atom": 72, "magnetic_order": "none"}, "notes_on_the_results": {"notes": ["Every transition is moved up by 0.40 eV, which makes the least direct gap 2.09 eV, as in HSE06. The band gap in HSE06 is 1.94 eV, and without phonons nothing is absorbed between the two.", "The transition across r²SCAN+rVV10's least direct gap, at Γ, is allowed: its Kane energy 2|p|²/m is 2.15 eV, as a mean over polarisations (0.00 along a, 0.00 along b and 6.4 along c).", "Some polarisation reaches 1 per μm at 2.09 eV, and at 2.73 eV all of them do, a spread of 0.64 eV. By axis, it is first reached at 2.73 eV along a, 2.47 eV along b and 2.09 eV along c.", "Up to 9 eV, the mean ε₂, smoothed by 0.1 eV, has peaks of 15 at 4.0 eV and 13 at 5.5 eV.", "Light of 589 nm lies above the direct gap, so the index there is the real part of a complex one, which we haven't tested and which can change fast with the wavelength. The mean index rises by 0.3950 from 656 to 486 nm, for an Abbe number of 6.2, which doesn't count, since the crystal absorbs at or near those wavelengths.", "Sunlight (AM1.5G) offers 16.0 mA/cm² above the band gap of 1.94 eV, of which a film 500 nm thick on a mirror, with no reflection at its front, absorbs 11.4 by direct transitions. With only the radiative loss of a perfect absorber with that gap, a film's efficiency would be 17.1%."]}, "run_times": {"this_property": ["HSE06 single point with band energies (6 atoms, 96 k-points, bands at 6 k-points): 17 s on 16 vCPUs (Intel Xeon).", "r²SCAN+rVV10 single point with independent-particle optics (6 atoms, 160 k-points, 80-point k-mesh for the optics, 42 bands, k·p interpolation between the k-points): 22 s on 4 vCPUs (Intel Xeon).", "r²SCAN+rVV10 single point with independent-particle optics (6 atoms, 160 k-points, 1 k-point for the optics, 10 empty bands): 24 s on 4 vCPUs (Intel Xeon).", "Together these used 7.6 vCPU-minutes."]}}